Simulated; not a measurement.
{"formula": "Ni6RhPt5", "space_group": "Immm", "property": "orbital make-up of the electronic states", "method": {"name": "r²SCAN, with Löwdin's projections of the states", "program": "our DFT code", "known_error": "In our tests on 61 crystals, our DFT code and VASP agreed within 0.05 eV on a centre and 1 point on a share nine times in ten, but another choice of orbitals often changes a share by 10 to 60% of itself, and typically moves a centre by 0.1 eV, or by 0.3 for an early metal's d and 0.7 for a metal's p."}, "notes": ["Our DFT code projects the states on free atoms' orbitals, made orthogonal by Löwdin's method, and our own script averages over energy, so counts and shares are approximate.", "A shell's centre is the mean energy of the middle 80% of its filled states, over all its element's atoms, and its marks are the means around their 10% and 90% points. Its count includes its share of the bonds, so a formally empty shell has one too.", "Energies are from the Fermi level, and states are counted down to −12 eV. A shell may have gaps between its marks, so its centre is a mean and needn't be a level. Weight in a distant band can pull a mark far out, and the centre too.", "Densities of states are of both spins, and are converged to about 5%, except beside narrow peaks and in dips. Those at the Fermi level are averaged over about 0.1 eV, so beside a steep edge they take in its tail.", "The rest of the states lies in shells that aren't named, such as most elements' outer s, or in no orbital, as between the atoms. Most metals' empty p shells aren't projected on, so their neighbours' counts and shares take in part of that weight.", "These states are calculated without spin–orbit coupling, which would split Pt 5d.", "The remaining notes are on the crystal's structure and ground state.", "The magnetic orders were compared without spin–orbit coupling, which is strong on Rh, and can change which is lowest.", "r²SCAN can give a metal moments that are too large, or that the real one lacks, and can choose the wrong order."], "values": {"filled_shells": {"Ni 3d": {"electrons_per_atom": 8.7, "centre_eV": -2.07, "lower_mark_eV": -4.4, "upper_mark_eV": -0.5}, "Rh 4d": {"electrons_per_atom": 8.3, "centre_eV": -2.84, "lower_mark_eV": -5.4, "upper_mark_eV": -0.6}, "Pt 5d": {"electrons_per_atom": 9.0, "centre_eV": -3.71, "lower_mark_eV": -6.0, "upper_mark_eV": -1.0}}, "states_at_the_fermi_level_per_eV_per_atom": 1.06, "mean_states_per_eV_per_atom_in_ranges_from_the_fermi_level": {"−1.5 to 0 eV": 1.71, "−0.3 to 0 eV": 1.15, "0 to 0.3 eV": 0.88, "0 to 1.5 eV": 0.66}, "shares_at_the_fermi_level_percent": {"Ni 3d": 62, "Pt 5d": 21, "Rh 4d": 7, "the rest": 10}, "states_at_the_fermi_level_per_eV_per_atom_of_its_element": {"Ni 3d": 1.32, "Rh 4d": 0.88, "Pt 5d": 0.53}}, "structure": {"cell": {"a": 3.817, "b": 7.143, "c": 11.455}, "sites": [["Ni", "4g", 0, 0.2473, 0], ["Ni", "8l", 0, 0.2513, 0.3339], ["Rh", "2b", 0, 0.5, 0.5], ["Pt", "2c", 0.5, 0.5, 0], ["Pt", "4i", 0, 0, 0.1648], ["Pt", "4j", 0.5, 0, 0.3337]], "relaxed_in": "r²SCAN", "starting_structure": "a calculated one from the Alexandria database"}, "ground_state": {"method": "r²SCAN", "program": "our DFT code", "energy_above_hull_meV_per_atom": 7, "magnetic_order": "ferromagnetic"}, "notes_on_the_results": {"notes": ["Within 1.5 eV of the Fermi level the density of states, per eV and atom and averaged over about 0.1 eV, is highest (2.33) at −1.25 eV. Within 1.5 eV of the Fermi level it is lowest (0.23) at the upper end of that range."]}, "run_times": {"this_property": ["Our DFT code, r²SCAN single point with density of states (12 atoms, 11×11×11 k-mesh, 20×20×20 k-mesh for the density of states, spin-polarised): 8.1 min on 16 vCPUs (Intel Xeon)."]}}